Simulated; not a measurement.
{"material": "amorphous SiO₂/largely crystalline HfO₂ with an oxide layer of 50% Nb and 50% Sc, at 10.9×10¹⁴ cations/cm²", "family": "thinner and thicker dipole layers between amorphous silica and largely crystalline hafnia", "design": {"dopant": "Nb", "codopant": "Sc", "share": 50, "cations": 12}, "added_cations_1e14_per_cm2": {"Nb": 5.44, "Sc": 5.44}, "method": "Learned potentials made this structure. NEP89 quenched the two films, and PET-MAD relaxed them, and then, with every mass set to 25 u, melted the middle of the stack at 5000 K, held it at 3200 K for 4.5 ps, cooled it to 1400 K in 9 ps and then to 100 K, and relaxed it. r²SCAN at 500 eV (PAW, Γ point, dipole correction) then relaxed it for up to 12 steps, towards 0.12 eV/Å. Atoms tagged 0 stayed where the potentials put them, and those tagged 2 moved as one body. The undoped stacks' and crystalline oxides' values were calculated beforehand in the DFT code, with the same PAW files. A threshold shift is the vacuum step of a blank, which is the same stack with a layer of HfO₂, less this stack's. The blank's layer has as many cations as this one. What HSE06 adds to the blank is taken from a blank with eight. No cell was tested for whether bonds still join the silica to the hafnia.", "check_against_measurements": "At this dose the method failed its check. With La, Al and Y, mean shifts from the blank were 0.37 V off, where predicting no shift gives 0.29, though the three came out in the measured order. From the stack with no layer, which wasn't the check's zero, they were 0.20 V off. The measured values were interpolated or scaled from other doses, and the other elements and quantities are unchecked at this one. No measured shift was compared for Nb. Measured with Sc alone, in other stacks: −0.05 V for a whole film of its oxide, with fixed charge taken out (Adachi et al., ECS Transactions 11(4), 157, 2007).", "limits": "There is no silicon channel, gate metal or fixed charge, and the layer was put at the interface by hand. The potentials have no explicit long-range electrostatics. PET-MAD's energies favour large dipoles more than r²SCAN's do, so it probably exaggerates differences between layers. The slab's free faces can set its gap. The melt's height is fixed by an assumed volume for each oxide, which the added thickness mostly repeats.", "note": "This is one small glass. Its step scatters from glass to glass by 0.6 to 1.2 V, depending on the layer, so only the mean of many is a prediction. A state's shares are as the DFT code divides it among the atoms, and another division would give other shares.", "zero_of_the_shifts": "The blank only adds HfO₂ to HfO₂, which should shift nothing, yet its vacuum step lies 0.41 ± 0.05 V from that of the stack with no layer, for an unknown cause. So the zero of these shifts is unsure by about that much, and those from the blank were mostly more negative than the measured ones. This layer's mean shift is negative from the blank and positive from the stack with no layer, so the calculation doesn't show which way it moves a threshold.", "threshold_shift_of_all_cells_V": {"mean": -0.199, "standard_error": 0.065, "cells": 128, "mean_from_the_stack_with_no_layer": 0.211}, "r2SCAN": {"vacuum_step_hafnia_less_silica_eV": -0.875, "slab_gap_eV": 2.447, "highest_filled_state_shares": {"Si": 0.0, "O": 0.92, "Hf": 0.04, "Sc": 0.04, "Nb": 0.0}, "lowest_empty_state_shares": {"Si": 0.01, "O": 0.31, "Hf": 0.0, "Sc": 0.05, "Nb": 0.63}, "threshold_shift_V": -0.968, "largest_force_left_eV_per_angstrom": 0.117, "dopants": {"Nb": {"effective_coordination_number": 4.49, "oxygen_bond_angstrom": 1.904, "share_of_its_oxygens_on_Si": 0.54, "share_of_its_oxygens_on_Hf": 0.15}, "Sc": {"effective_coordination_number": 5.1, "oxygen_bond_angstrom": 2.083, "share_of_its_oxygens_on_Si": 0.27, "share_of_its_oxygens_on_Hf": 0.57}}, "Si_O_Si_bridges": 38, "oxygens_on_one_Si": 20, "O_O_bonds": 0}, "structure_from_the_learned_potentials": {"cell_angstrom": [10.5, 10.5, 31.0], "elements": "Si O O O O Si O Si O O O O O O O O Si O O O O Si Si O Si Si Si Si O O O O O O O O O Si O O O Si Si O O O Si O Si Si Si Si O O Si O O O O O O O Si Si O O Si Si O Si O O Hf O O O Hf O O Hf O Hf Hf Hf O O O Hf Hf Hf O O O O O O O O O O O Hf O Hf Hf O O O Hf Hf O Hf O Hf O O O O O Hf Hf O O O O O Hf O O O O Hf Hf O Hf O O O O O O O Hf Hf Sc O O O Sc O O O Nb Sc Sc O Sc O Nb O O O O Nb Nb O O O O Nb O O O O O Nb Sc O O O", "tags": "111110011001101000000000011101110111111111001001100110110110101100000001212111111121211212121212122122221121111111212222212221112212211122221222111111111111111111111111111111111111", "positions_angstrom": [[1.562, 6.203, 11.51], [3.096, 6.105, 11.997], [6.39, 0.876, 19.867], [9.066, 0.201, 16.466], [4.128, 0.166, 10.509], [8.188, 0.898, 6.98], [1.486, 5.811, 5.331], [4.01, 8.857, 13.689], [0.449, 7.903, 14.452], [5.612, 6.841, 7.328], [10.018, 4.666, 8.59], [3.648, 2.166, 12.179], [8.964, 4.734, 14.36], [2.063, 1.444, 7.951], [8.67, 9.152, 10.584], [3.98, 1.221, 6.002], [5.26, 0.381, 6.573], [0.76, 6.857, 7.646], [5.217, 0.581, 8.174], [10.128, 4.132, 6.084], [8.543, 2.496, 7.307], [6.962, 6.324, 8.126], [1.515, 7.2, 6.24], [6.756, 0.891, 6.168], [4.861, 9.972, 9.282], [4.995, 3.047, 12.382], [9.324, 2.378, 10.471], [0.698, 1.688, 14.194], [9.312, 0.175, 6.006], [5.618, 3.414, 10.937], [6.285, 5.592, 15.632], [4.753, 4.476, 13.168], [3.102, 7.544, 6.454], [0.745, 5.316, 12.573], [6.905, 0.59, 15.213], [7.277, 10.202, 12.719], [6.236, 9.382, 9.89], [3.987, 5.898, 13.313], [1.549, 0.083, 10.261], [10.334, 1.755, 9.341], [6.536, 5.408, 9.415], [6.946, 4.209, 10.434], [1.259, 4.335, 6.044], [4.125, 8.691, 8.589], [1.488, 5.762, 9.96], [7.865, 5.227, 7.261], [2.407, 1.551, 6.321], [2.915, 9.386, 12.601], [10.348, 7.968, 12.9], [0.943, 5.465, 8.468], [9.067, 4.085, 7.339], [7.708, 9.159, 9.278], [8.895, 1.124, 11.391], [0.387, 9.993, 7.87], [5.39, 1.044, 18.555], [1.252, 1.288, 12.73], [1.448, 0.438, 5.625], [7.981, 3.094, 9.828], [4.772, 7.39, 13.415], [7.754, 7.709, 8.559], [9.146, 6.928, 12.678], [8.077, 10.421, 8.325], [8.649, 10.133, 11.872], [6.298, 0.527, 13.691], [0.643, 8.482, 5.688], [5.111, 9.277, 6.249], [0.287, 9.986, 6.247], [4.492, 8.036, 7.132], [2.027, 2.975, 5.587], [0.948, 0.635, 8.871], [1.867, 4.512, 7.548], [3.357, 5.942, 14.854], [8.498, 9.633, 24.13], [1.092, 8.803, 16.921], [4.617, 9.626, 25.616], [3.487, 2.547, 21.942], [0.037, 0.684, 21.41], [1.868, 2.707, 18.026], [1.651, 7.098, 19.439], [3.376, 6.097, 18.884], [8.664, 5.982, 21.989], [5.307, 7.8, 21.61], [0.663, 0.871, 25.227], [2.252, 7.797, 21.309], [7.383, 0.884, 23.847], [6.023, 2.548, 21.647], [8.662, 2.918, 22.059], [5.915, 0.879, 25.241], [7.618, 5.916, 19.981], [3.255, 6.117, 24.136], [5.979, 9.748, 21.722], [1.808, 9.619, 25.655], [3.403, 7.519, 17.227], [4.617, 6.12, 25.618], [6.028, 5.857, 21.424], [1.81, 6.116, 25.655], [9.023, 4.302, 19.908], [7.062, 6.132, 25.669], [1.812, 2.618, 25.654], [4.051, 7.729, 20.046], [4.667, 4.376, 23.653], [0.665, 7.87, 25.232], [4.663, 0.874, 23.655], [0.664, 4.369, 25.231], [0.275, 5.756, 18.71], [1.428, 0.806, 20.106], [4.62, 2.628, 25.61], [5.906, 8.309, 16.017], [6.24, 4.17, 17.478], [9.702, 7.728, 21.553], [4.069, 1.344, 19.477], [4.751, 0.857, 21.487], [2.042, 5.408, 17.496], [10.289, 4.386, 21.589], [9.91, 0.883, 23.643], [0.74, 6.401, 21.826], [9.915, 7.878, 23.648], [4.668, 7.869, 23.658], [9.868, 9.633, 25.601], [5.914, 4.379, 25.243], [8.5, 6.132, 24.136], [3.516, 6.29, 22.07], [7.385, 7.881, 23.85], [7.063, 2.63, 25.663], [7.06, 9.63, 25.66], [0.72, 9.106, 21.409], [4.859, 4.225, 21.5], [4.379, 3.676, 16.624], [2.136, 0.869, 23.839], [9.869, 6.127, 25.609], [7.125, 7.844, 20.517], [8.498, 2.633, 24.132], [3.253, 9.62, 24.138], [1.068, 4.438, 19.953], [7.719, 2.604, 20.406], [3.44, 9.484, 21.992], [9.912, 4.381, 23.647], [2.141, 7.868, 23.846], [7.385, 4.386, 23.852], [2.137, 4.368, 23.841], [0.715, 2.613, 21.724], [9.871, 2.629, 25.603], [5.916, 7.876, 25.245], [3.253, 2.621, 24.133], [3.4, 9.58, 16.918], [0.847, 0.253, 15.023], [8.953, 0.989, 20.173], [9.469, 6.993, 19.65], [8.467, 5.763, 16.107], [3.303, 8.655, 15.114], [0.971, 7.71, 11.754], [5.267, 10.177, 17.668], [2.782, 2.728, 16.505], [8.358, 2.008, 15.693], [1.711, 6.828, 16.078], [9.908, 3.468, 11.492], [7.57, 9.813, 20.404], [9.774, 9.503, 12.884], [9.319, 4.969, 12.627], [4.979, 10.132, 13.759], [8.017, 3.707, 16.58], [6.013, 2.071, 13.249], [5.105, 5.944, 17.795], [2.688, 0.538, 11.706], [10.341, 9.36, 15.739], [8.808, 9.575, 21.984], [7.649, 5.844, 17.952], [8.566, 8.291, 15.871], [3.272, 0.958, 16.379], [4.901, 6.751, 16.034], [3.751, 4.384, 19.869], [9.641, 2.04, 14.269], [6.467, 4.103, 19.563], [7.62, 4.875, 11.745], [1.615, 2.81, 14.933], [7.315, 9.54, 16.654], [2.173, 2.618, 20.116], [10.318, 6.164, 16.73], [6.226, 2.111, 17.69], [7.719, 9.366, 18.35]]}, "structure_after_r2SCAN": {"cell_angstrom": [10.5, 10.5, 31.0], "elements": "Si O O O O Si O Si O O O O O O O O Si O O O O Si Si O Si Si Si Si O O O O O O O O O Si O O O Si Si O O O Si O Si Si Si Si O O Si O O O O O O O Si Si O O Si Si O Si O O Hf O O O Hf O O Hf O Hf Hf Hf O O O Hf Hf Hf O O O O O O O O O O O Hf O Hf Hf O O O Hf Hf O Hf O Hf O O O O O Hf Hf O O O O O Hf O O O O Hf Hf O Hf O O O O O O O Hf Hf Sc O O O Sc O O O Nb Sc Sc O Sc O Nb O O O O Nb Nb O O O O Nb O O O O O Nb Sc O O O", "tags": "111110011001101000000000011101110111111111001001100110110110101100000001212111111121211212121212122122221121111111212222212221112212211122221222111111111111111111111111111111111111", "positions_angstrom": [[1.634, 6.118, 11.5], [3.173, 5.937, 11.939], [6.53, 0.519, 19.84], [9.105, -0.029, 16.527], [4.124, 0.149, 10.508], [8.188, 0.898, 6.98], [1.486, 5.811, 5.331], [4.073, 8.768, 13.645], [0.525, 7.798, 14.403], [5.612, 6.841, 7.328], [10.018, 4.666, 8.59], [3.701, 2.098, 12.222], [9.055, 4.708, 14.341], [2.063, 1.444, 7.951], [8.724, 9.145, 10.537], [3.98, 1.221, 6.002], [5.26, 0.381, 6.573], [0.76, 6.857, 7.646], [5.217, 0.581, 8.174], [10.128, 4.132, 6.084], [8.543, 2.496, 7.307], [6.962, 6.324, 8.126], [1.515, 7.2, 6.24], [6.756, 0.891, 6.168], [4.861, 9.972, 9.282], [5.073, 2.948, 12.367], [9.356, 2.369, 10.471], [0.712, 1.569, 14.251], [9.312, 0.175, 6.006], [5.669, 3.341, 10.915], [6.392, 5.398, 15.612], [4.873, 4.387, 13.145], [3.102, 7.544, 6.454], [0.803, 5.27, 12.578], [6.957, 0.416, 15.19], [7.398, 10.116, 12.712], [6.245, 9.386, 9.885], [4.081, 5.797, 13.25], [1.551, 0.097, 10.265], [10.334, 1.756, 9.31], [6.552, 5.388, 9.41], [6.973, 4.185, 10.43], [1.259, 4.335, 6.044], [4.125, 8.691, 8.589], [1.514, 5.714, 9.945], [7.865, 5.227, 7.261], [2.407, 1.551, 6.321], [2.934, 9.341, 12.617], [10.454, 7.917, 12.846], [0.943, 5.465, 8.468], [9.067, 4.085, 7.339], [7.716, 9.159, 9.276], [8.955, 1.11, 11.396], [0.387, 9.993, 7.87], [5.538, 0.759, 18.541], [1.276, 1.23, 12.775], [1.448, 0.438, 5.625], [8.018, 3.081, 9.819], [4.812, 7.306, 13.306], [7.754, 7.709, 8.559], [9.235, 6.902, 12.569], [8.077, 10.421, 8.325], [8.751, 10.1, 11.842], [6.382, 0.418, 13.661], [0.643, 8.482, 5.688], [5.111, 9.277, 6.249], [0.287, 9.986, 6.247], [4.492, 8.036, 7.132], [2.027, 2.975, 5.587], [0.948, 0.635, 8.871], [1.867, 4.512, 7.548], [3.467, 5.81, 14.798], [8.689, 9.211, 24.143], [1.215, 8.603, 16.907], [4.808, 9.204, 25.629], [3.645, 2.166, 21.938], [0.177, 0.285, 21.411], [1.973, 2.365, 18.037], [1.814, 6.73, 19.432], [3.545, 5.78, 18.831], [8.843, 5.577, 22.002], [5.48, 7.447, 21.638], [0.854, 0.45, 25.24], [2.423, 7.376, 21.335], [7.574, 0.462, 23.859], [6.169, 2.193, 21.646], [8.83, 2.477, 22.068], [6.106, 0.457, 25.253], [7.762, 5.538, 20.027], [3.446, 5.695, 24.148], [6.157, 9.4, 21.716], [1.999, 9.197, 25.667], [3.503, 7.285, 17.188], [4.808, 5.699, 25.63], [6.197, 5.488, 21.472], [2.001, 5.694, 25.667], [9.107, 3.886, 19.943], [7.253, 5.711, 25.681], [2.003, 2.196, 25.666], [4.227, 7.312, 20.067], [4.858, 3.954, 23.665], [0.856, 7.448, 25.244], [4.854, 0.452, 23.668], [0.855, 3.947, 25.243], [0.444, 5.428, 18.696], [1.57, 0.415, 20.096], [4.811, 2.206, 25.622], [6.038, 8.091, 15.923], [6.366, 3.915, 17.505], [9.866, 7.343, 21.572], [4.221, 1.059, 19.465], [4.931, 0.519, 21.488], [2.187, 5.095, 17.422], [10.431, 3.989, 21.59], [10.101, 0.462, 23.656], [0.91, 5.996, 21.819], [10.106, 7.456, 23.66], [4.858, 7.447, 23.671], [10.058, 9.211, 25.614], [6.105, 3.957, 25.255], [8.691, 5.71, 24.148], [3.691, 5.848, 22.081], [7.576, 7.459, 23.863], [7.254, 2.208, 25.675], [7.251, 9.208, 25.672], [0.897, 8.701, 21.422], [4.971, 3.899, 21.493], [4.51, 3.425, 16.672], [2.327, 0.447, 23.852], [10.06, 5.705, 25.622], [7.312, 7.474, 20.565], [8.689, 2.211, 24.144], [3.444, 9.198, 24.15], [1.152, 4.05, 19.916], [7.86, 2.232, 20.419], [3.641, 9.025, 22.008], [10.103, 3.959, 23.659], [2.332, 7.446, 23.858], [7.576, 3.964, 23.864], [2.328, 3.947, 23.853], [0.874, 2.217, 21.717], [10.062, 2.207, 25.616], [6.107, 7.454, 25.257], [3.444, 2.199, 24.145], [3.429, 9.393, 16.892], [0.847, 0.112, 15.048], [9.096, 0.607, 20.164], [9.63, 6.599, 19.676], [8.555, 5.604, 16.139], [3.422, 8.539, 15.089], [1.102, 7.646, 11.726], [5.349, 9.928, 17.612], [2.874, 2.525, 16.522], [8.396, 1.785, 15.774], [1.802, 6.577, 16.071], [9.964, 3.456, 11.474], [7.72, 9.446, 20.399], [9.911, 9.457, 12.796], [9.363, 4.953, 12.609], [5.062, 10.025, 13.657], [8.105, 3.529, 16.544], [6.099, 1.966, 13.218], [5.251, 5.72, 17.761], [2.7, 0.499, 11.735], [10.427, 9.162, 15.763], [8.984, 9.191, 21.981], [7.759, 5.555, 17.996], [8.676, 8.092, 15.84], [3.379, 0.77, 16.287], [5.019, 6.553, 16.01], [3.858, 4.084, 19.856], [9.656, 1.927, 14.332], [6.563, 3.769, 19.577], [7.653, 4.853, 11.733], [1.647, 2.663, 15.008], [7.387, 9.32, 16.644], [2.3, 2.242, 20.126], [10.439, 5.971, 16.741], [6.43, 1.813, 17.687], [7.749, 9.003, 18.328]]}, "run_times": ["melt and quench of 2 cells with the learned potential PET-MAD, 64 runs (180 atoms): 2,268 to 5,567 s each on 4 vCPUs (AMD EPYC, Intel Xeon).", "r²SCAN relaxation, 128 runs (180 atoms): 93 to 1,139 s each on 16 vCPUs (AMD EPYC, Intel Xeon).", "HSE06 single point, 4 runs (180 atoms): 490 to 1,133 s each on 16 vCPUs (AMD EPYC, Intel Xeon)."]}